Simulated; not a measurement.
{"formula": "AgAuAl2O4", "space_group": "P-6m2", "property": "dielectric response", "method": {"name": "r²SCAN perturbation theory, at 0 K", "program": "dft", "known_error": "In our tests against measurements, in r²SCAN, electronic permittivities over 5, in transition metals' compounds, were typically 16% too high (12 crystals), and static ones under 20 in those compounds were 13% off (10, mostly measured at room temperature)."}, "notes": ["In our tests on crystals that have gaps under 1.5 eV and no Pb or Bi, the electronic permittivity was up to 40% off.", "The indices and the reflectance, at normal incidence, hold well below the gap and above the vibrations, and the polarisability is by Clausius and Mossotti's relation. A single permittivity is a mean over directions, and the single index and the reflectance follow from the mean electronic permittivity. The principal indices are listed lowest first, and the birefringence is their spread.", "Tensors have x along a and y in the plane of a and b, and a Born tensor is that of the atom at its site's listed position, with a row for each direction of the field. An element's sites are numbered in the structure's order.", "The listed frequencies are harmonic, at Γ and transverse, with each degenerate set given once. Stability away from Γ wasn't calculated.", "The static permittivity is for a cell that keeps its shape, so it leaves out any part from a piezoelectric strain.", "The values leave out spin–orbit coupling.", "The remaining notes are on the crystal's structure and ground state.", "r²SCAN puts Cu's and Ag's filled d levels too high, so such a compound's gap is typically 0.8 to 1.5 eV too narrow, and can close."], "caution": "Some of these results are doubtful; see the notes after them.", "values": {"static_permittivity": 10.9, "electronic_permittivity": 6.47, "ionic_permittivity": 4.46, "refractive_index": 2.54, "principal_refractive_indices": [2.281, 2.666, 2.666], "birefringence": 0.385, "reflectance_below_the_gap": 0.19, "electronic_polarisability_Å3_per_formula_unit": 13.7, "static_permittivity_tensor": [[12.0, 0, 0], [0, 12.0, 0], [0, 0, 8.75]], "electronic_permittivity_tensor": [[7.11, 0, 0], [0, 7.11, 0], [0, 0, 5.2]], "born_charges_e": [{"site": "Ag", "mean": 1.2, "tensor": [[0.86, 0, 0], [0, 0.86, 0], [0, 0, 1.86]]}, {"site": "Au", "mean": 1.25, "tensor": [[0.89, 0, 0], [0, 0.89, 0], [0, 0, 1.97]]}, {"site": "Al", "mean": 3.15, "tensor": [[3.12, 0, 0], [0, 3.12, 0], [0, 0, 3.2]]}, {"site": "O1", "mean": -2.17, "tensor": [[-1.99, 0, 0], [0, -1.99, 0], [0, 0, -2.52]]}, {"site": "O2", "mean": -2.2, "tensor": [[-2.0, 0, 0], [0, -2.0, 0], [0, 0, -2.6]]}], "infrared_active_frequencies_cm-1": [58, 110, 173, 365, 424, 486, 642, 743], "permittivity_that_each_adds": [0.11, 0.47, 0.0, 0.12, 0.08, 2.62, 1.06, 0.0], "other_optical_frequencies_cm-1": [59, 297, 414, 479, 713, 802], "highest_polar_longitudinal_frequency_cm-1": 818}, "structure": {"cell": {"a": 2.89, "c": 12.245}, "sites": [["Ag", "1a", 0, 0, 0], ["Au", "1d", "1/3", "2/3", 0.5], ["Al", "2i", "2/3", "1/3", 0.2501], ["O", "2g", 0, 0, 0.1723], ["O", "2h", "1/3", "2/3", 0.3273]], "relaxed_in": "r²SCAN", "starting_structure": "a calculated one from the Open Quantum Materials Database"}, "ground_state": {"method": "r²SCAN", "program": "dft", "energy_above_hull_meV_per_atom": 11, "magnetic_order": "none"}, "notes_on_the_results": {"notes": ["The k-mesh may be coarse for the vibrations. It wasn't refined further, since a small error in their forces would change the static permittivity by under 4%.", "Of the 4.46 that the ions add to the mean permittivity, 2.62 comes from the vibration at 486 cm⁻¹ (kinetic energy 51% O and 49% Al), 1.06 from that at 642 cm⁻¹ (53% O and 47% Al) and 0.47 from that at 110 cm⁻¹ (37% Al, 35% O and 19% Au). The lowest vibration that adds 0.1 or more is at 58 cm⁻¹ (65% Ag and 34% Au), and adds 0.11. The polar vibrations' mean frequency, weighted by what each adds and taken over inverse squares, is 228 cm⁻¹.", "The lowest optical vibration's kinetic energy is 65% Ag and 34% Au, and the highest one's 56% O and 44% Al."]}, "run_times": {"this_property": ["r²SCAN DFPT Γ-point phonons, permittivity and Born charges with their ground state (8 atoms, 243 k-points, further k-points of its own for the field's response): 18 s on 16 vCPUs (AMD EPYC)."]}}